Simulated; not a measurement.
{"subject": "Segregation of Sc to the coincidence interface of Cu(111) with Ru(0001)", "series": ["Guests at the coincidence interface of Cu(111) with Ru(0001), in which the guest changes", "Sc at the interfaces of Cu (fcc), in which the other material or the faces that meet changes"], "method": "Plane-wave PAW r²SCAN, at a cutoff of 450 eV, with no spin–orbit coupling, zero-point energy or entropy. The periodic cell has 139 sites and one guest for every 0.72 nm² of the interface, 9.1 Å from its images. Its size is fixed, and its second interface, whose atoms are held, is 14.7 Å away across the Cu. The learned potential PET-MAD proposed forms at the interface from 25 starts. r²SCAN relaxed 7 of those forms, mostly the likeliest to be lowest. The perfect crystal, in a cell of 108 sites, was searched likewise. The starts had the guest both on sites and in holes, and an atom that it replaces goes to the perfect crystal. A guest beside a vacancy wasn't tried, and a large one may lie lower there. Nor was it tried on the sites of the Ru or inside that, where it may lie lower. Relaxations ran to 0.015 eV/Å, looser than the program's default, on 6 k-points with a Gaussian smearing of 0.25 eV. Each energy is a single point on 35 k-points, at a smearing of 0.15 eV, with a search for lower electronic states, extrapolated to no smearing. In those the program solves a few k-points and interpolates to the rest, which isn't its default, and the search's trials take a coarser mesh. The other cells' meshes are about as dense. The other methods are such single points on r²SCAN's lowest structures, scaled to their own volume of Cu: PBEsol (360 eV, lengths × 0.9964) and RPBE (360 eV, lengths × 1.0269). Neighbours are an element's atoms up to 1.25 times as far as its nearest. A segregation energy is a form's energy less that of the guest's lowest form in the perfect crystal, so a negative one means that the interface binds it. Whether the guest would dissolve or precipitate isn't tested.", "known_errors": "In our tests on 6 cases at interfaces, twice the area moved the lowest segregation energy by 0.04 eV on average (8% of the mean size, and at most 0.11 eV), and the change in the work of separation by 0.07 eV on average (8% of the mean size, and at most 0.18 eV). Harder searches on other potentials found a form over 0.05 eV lower, in the bulk or at the interface, in none of 20 random cases, and on the faces in 4 of 20. None of those tests had a compound wire or SiO2. ", "lab_check": "Too few measurements could be compared to pass or fail our segregation energies at interfaces. Against the only one, a loosely measured enthalpy at Al's interface with Al₂O₃, r²SCAN bound the guest too weakly, by 57% of the measured size.", "clean_interface": {"method": "r²SCAN", "surface_cells_of_wire_and_partner": [13, 12], "angle_between_their_shortest_lattice_vectors_deg": 16.1, "wire_strain_percent": 0, "partner_principal_strains_percent": [-2.7, -2.7], "wire_thickness_A": 14.7, "partner_thickness_A": 8.7, "wire_atoms_in_a_full_layer": 13, "wire_atoms_added_at_the_interface": 0, "wires_outer_layers": [{"atoms": 13, "spacing_from_the_partners_first_layer_A": 2.29}], "pairs_across_the_interface": {"Cu-Ru": {"shortest_A": 2.47, "within_3.34_A": {"pairs_per_nm2": 58.4, "mean_A": 2.85}}}, "work_of_separation_J_m2": 3.27, "work_of_parting_one_layer_within_the_wire_J_m2": 3.22, "found_by": "learned potentials' searches over translations and the number of the wire's atoms, with the lowest forms relaxed in r²SCAN. The orientation and termination were chosen, and the interface was kept sharp."}, "in_the_perfect_crystal": [{"form": "in place of Cu", "r²SCAN": {"site_without_the_guest": {"neighbours": "12 Cu at a mean 2.53 Å", "Voronoi_volume_A3": 11.4}, "guest_to_neighbours_A": {"Cu": [2.61, 2.61, 2.61, 2.61, 2.61, 2.61, 2.62, 2.62, 2.62, 2.62, 2.62, 2.62]}, "guest_Voronoi_volume_A3": 12.6, "largest_move_of_the_host_A": 0.09, "guest_Bader_charge_e": 1.51}}], "at_the_interface": [{"form": "in place of Cu, 1.2 Å from the plane (the roomiest site)", "such_places_per_nm2": 4.17, "r²SCAN": {"site_without_the_guest": {"neighbours": "9 Cu at a mean 2.52 Å and 1 Ru at a mean 2.47 Å", "Voronoi_volume_A3": 12.2}, "guest_to_neighbours_A": {"Ru": [2.4], "Cu": [2.61, 2.62, 2.64, 2.65, 2.65, 2.66, 2.67, 2.7, 2.7]}, "guest_Voronoi_volume_A3": 13.8, "largest_move_of_the_host_A": 0.3, "guest_Bader_charge_e": 1.49, "segregation_energy_eV": -0.7}}, {"form": "in place of Cu, 1.1 Å from the plane", "such_places_per_nm2": 4.17, "r²SCAN": {"site_without_the_guest": {"neighbours": "9 Cu at a mean 2.54 Å and 3 Ru at a mean 2.73 Å", "Voronoi_volume_A3": 12.2}, "guest_to_neighbours_A": {"Cu": [2.52, 2.61, 2.62, 2.65, 2.66, 2.66, 2.68, 2.69, 2.7], "Ru": [2.57, 2.77, 2.87]}, "guest_Voronoi_volume_A3": 13.4, "largest_move_of_the_host_A": 0.13, "guest_Bader_charge_e": 1.5, "segregation_energy_eV": -0.55}}, {"form": "in place of Cu, 1.1 Å from the plane", "such_places_per_nm2": 4.17, "r²SCAN": {"site_without_the_guest": {"neighbours": "9 Cu at a mean 2.53 Å and 3 Ru at a mean 2.80 Å", "Voronoi_volume_A3": 12.2}, "guest_to_neighbours_A": {"Ru": [2.46, 2.95], "Cu": [2.56, 2.57, 2.62, 2.65, 2.65, 2.66, 2.67, 2.68, 2.71]}, "guest_Voronoi_volume_A3": 13.5, "largest_move_of_the_host_A": 0.42, "guest_Bader_charge_e": 1.49, "segregation_energy_eV": -0.54}}, {"form": "in place of Cu, 1.1 Å from the plane", "such_places_per_nm2": 4.17, "r²SCAN": {"site_without_the_guest": {"neighbours": "9 Cu at a mean 2.54 Å and 3 Ru at a mean 2.81 Å", "Voronoi_volume_A3": 12.2}, "guest_to_neighbours_A": {"Cu": [2.53, 2.55, 2.59, 2.64, 2.66, 2.69, 2.69, 2.69, 2.69], "Ru": [2.54, 2.73, 3.15]}, "guest_Voronoi_volume_A3": 13.3, "largest_move_of_the_host_A": 0.24, "guest_Bader_charge_e": 1.49, "segregation_energy_eV": -0.49}}, {"form": "in place of Cu, 1.1 Å from the plane", "such_places_per_nm2": 1.39, "r²SCAN": {"site_without_the_guest": {"neighbours": "9 Cu at a mean 2.54 Å and 3 Ru at a mean 2.68 Å", "Voronoi_volume_A3": 12.0}, "guest_to_neighbours_A": {"Cu": [2.57, 2.58, 2.58, 2.65, 2.66, 2.66, 2.66, 2.66, 2.67], "Ru": [2.69, 2.71, 2.72]}, "guest_Voronoi_volume_A3": 13.1, "largest_move_of_the_host_A": 0.14, "guest_Bader_charge_e": 1.49, "segregation_energy_eV": -0.34}}, {"form": "in place of Cu, 3.2 Å from the plane", "such_places_per_nm2": 4.17, "r²SCAN": {"site_without_the_guest": {"neighbours": "12 Cu at a mean 2.54 Å", "Voronoi_volume_A3": 11.5}, "guest_to_neighbours_A": {"Cu": [2.58, 2.6, 2.6, 2.6, 2.61, 2.61, 2.62, 2.63, 2.64, 2.64, 2.65, 2.66]}, "guest_Voronoi_volume_A3": 12.7, "largest_move_of_the_host_A": 0.14, "guest_Bader_charge_e": 1.52, "segregation_energy_eV": -0.13}}, {"form": "in place of Cu, 3.3 Å from the plane (the tightest site)", "such_places_per_nm2": 1.39, "r²SCAN": {"site_without_the_guest": {"neighbours": "12 Cu at a mean 2.52 Å", "Voronoi_volume_A3": 11.3}, "guest_to_neighbours_A": {"Cu": [2.59, 2.6, 2.6, 2.6, 2.6, 2.6, 2.61, 2.61, 2.61, 2.62, 2.63, 2.63]}, "guest_Voronoi_volume_A3": 12.5, "largest_move_of_the_host_A": 0.13, "guest_Bader_charge_e": 1.51, "segregation_energy_eV": 0.03}}], "lowest_form": {"segregation_energy_eV": {"r²SCAN": -0.7, "PBEsol": -0.65, "RPBE": -0.64}, "agreement": "The methods agree on the sign. In r²SCAN, PBEsol and RPBE the interface binds the guest. They span 0.06 eV, or 9% of the largest."}, "cohesion": {"method": "The cell is parted between its two materials by 13 Å of vacuum, with a dipole correction, and relaxed. The change in the work of separation is the guest's energy on the faces less that in its lowest form at the interface (Rice and Wang's measure), so a positive one strengthens it and a negative one embrittles it. This is ideal brittle parting, with no plasticity, and it matters only as far as the guest gathers there. r²SCAN relaxed 4 of the potential's forms on the faces. The two materials stay joined at the cell's second interface.", "lab_check": "This sort missed its lab check, of the sign of a guest's effect on adhesion. With the guest in the lowest form that counted on either face, r²SCAN (in some cases r²SCAN+rVV10) had the right sign in 12 of 13 cases where it lowers a measured adhesion, and in 6 of 11 where it raises one (3 of 11 before we found values on oxides' faces unsound, and stopped counting them). With the guest kept on the wire's face those were 9 of 13 and 9 of 11. Most of the measurements are loose, and a bare face can be far more reactive than a real one.", "doubts": ["Some of these results are doubtful; see the notes after them."], "with_the_guest_on_the_face_of_the_wire": {"form": "in place of Cu, 0.5 Å beyond the outermost plane of the face of Cu", "r²SCAN": {"site_without_the_guest": {"neighbours": "9 Cu at a mean 2.52 Å"}, "guest_off_that_site_A": 0.53, "guest_to_neighbours_A": {"Cu": [2.65, 2.65, 2.65, 2.65, 2.65, 2.65, 2.91, 2.92, 2.92]}, "largest_move_of_the_host_A": 0.09, "guest_Bader_charge_e": 1.53, "change_in_work_function_eV": -0.46, "segregation_energy_eV": -0.51}, "change_in_work_of_separation_eV_per_guest": {"r²SCAN": 0.18, "PBEsol": 0.15, "RPBE": 0.42}, "at_this_coverage": {"r²SCAN": {"J_m2": 0.04, "percent_of_the_clean_work": 1.2}}, "agreement": "The methods agree on the sign. In r²SCAN, PBEsol and RPBE it raises the work of this parting, which isn't the easiest. They span 0.27 eV, or 64% of the largest."}, "with_the_guest_on_the_face_of_the_other_material": {"form": "added, 2.0 Å beyond the outermost plane of the face of Ru", "r²SCAN": {"guest_to_neighbours_A": {"Ru": [2.53, 2.53, 2.54]}, "largest_move_of_the_host_A": 0.07, "guest_Bader_charge_e": 1.32, "change_in_work_function_eV": -1.69, "segregation_energy_eV": -1.07}, "change_in_work_of_separation_eV_per_guest": {"r²SCAN": -0.38, "PBEsol": -0.38, "RPBE": -0.15}, "at_this_coverage": {"r²SCAN": {"J_m2": -0.08, "percent_of_the_clean_work": -2.6}}, "agreement": "The methods agree on the sign. In r²SCAN, PBEsol and RPBE it lowers the work of separation of the interface. They span 0.23 eV, or 61% of the largest."}, "notes_on_the_results": {"doubts": ["The clean Cu parts more easily within itself, so this isn't where the joint would break, and its own atoms may also gain by staying on the other face."]}}, "structure": {"about": "The lowest form at the interface, relaxed in r²SCAN, in Å, from the guest outwards. The interface is normal to z.", "cell": [[8.849, 2.189, 0.0], [-6.32, 6.568, 0.0], [0.0, 0.0, 23.36]], "atoms": "Sc 0.00 0.00 0.00; Ru -0.17 0.27 2.37; Cu 1.41 -2.20 -0.12; Cu -1.26 -2.29 -0.09; Cu 2.62 0.21 -0.17; Cu -1.44 2.22 -0.15; Cu -2.65 -0.05 -0.13; Cu 1.16 2.38 -0.20; Cu 0.00 -1.49 -2.22; Cu 1.27 0.79 -2.24; Cu -1.31 0.76 -2.23; Ru 0.42 -2.30 2.19; Ru 2.34 -0.53 2.19; Ru -2.08 -1.53 2.18; Ru 1.76 2.04 2.19; Ru -2.67 1.01 2.17; Cu 2.51 -1.39 -2.17; Cu -2.50 -1.45 -2.16; Ru -0.75 2.81 2.19; Cu -0.08 2.94 -2.20; Cu 3.78 -2.06 -0.06; Cu -3.82 2.18 -0.05; Cu 1.24 -3.64 -2.16; Cu -3.81 0.77 -2.17; Cu -1.30 -3.67 -2.16; Cu 2.52 2.95 -2.19; Cu 3.83 0.79 -2.19; Cu -1.26 -0.73 -4.25; Cu 1.25 -0.72 -4.25; Cu -0.01 1.47 -4.26; Cu -2.59 2.99 -2.17; Ru 0.89 -0.86 4.35; Ru -1.66 -0.11 4.37; Ru 0.26 1.74 4.36; Ru 2.99 -3.05 2.18; Ru -1.40 -4.12 2.19; Cu 5.08 0.06 -0.04; Ru -4.58 -0.87 2.19; Cu -5.16 0.15 -0.08; Cu -0.02 -2.94 -4.25; Ru -1.02 -2.66 4.32; Cu -2.55 1.49 -4.26; Cu 2.55 1.47 -4.27; Ru 2.79 0.98 4.30; Ru -2.27 2.45 4.32; Ru 4.90 -1.23 2.21; Cu 5.03 -1.42 -2.15; Ru 1.52 -3.40 4.32; Cu 2.50 -2.90 -4.23; Cu -3.77 -0.72 -4.23; Cu 3.79 -0.71 -4.23; Cu -2.53 -2.92 -4.22; Cu 1.25 3.64 -4.24; Ru 3.42 -1.58 4.33; Cu -1.29 3.67 -4.24; Ru -5.20 1.70 2.19; Ru -3.54 -1.94 4.34; Ru -4.17 0.62 4.31; Cu 0.00 -0.02 -6.31; Ru -0.16 0.26 6.47; Cu 6.19 -2.18 -0.04; Cu -6.34 2.28 -0.07; Cu -5.06 1.46 -4.24; Cu -1.27 -2.21 -6.29; Cu -2.52 -0.01 -6.30; Cu 1.27 2.17 -6.31; Cu 2.53 -0.02 -6.30; Cu -1.27 2.18 -6.31; Cu 1.25 -2.21 -6.30; Ru 0.46 -2.30 6.49; Ru 2.36 -0.46 6.47; Ru -2.06 -1.57 6.50; Ru 1.73 2.08 6.46; Ru -2.70 1.00 6.49; Ru -0.81 2.82 6.49; Cu 3.78 -2.20 -6.29; Cu -3.80 2.18 -6.31; Ru 5.95 -2.29 4.33; Ru 2.98 -3.02 6.48; Ru -1.44 -4.12 6.49; Ru -4.60 -0.83 6.48; Cu 5.06 -0.02 -6.28; Cu -5.04 -0.02 -6.31; Ru -6.70 1.35 4.31; Ru 4.88 -1.19 6.50; Cu -1.25 0.71 -8.36; Cu 0.00 -1.50 -8.36; Cu 1.28 0.69 -8.37; Ru -5.23 1.72 6.47; Ru 0.90 -0.84 8.59; Ru -1.62 -0.10 8.59; Ru 0.22 1.72 8.59; Cu -2.52 -1.49 -8.33; Cu 0.02 2.88 -8.35; Cu 2.51 -1.51 -8.36; Ru -1.00 -2.69 8.58; Ru 2.77 1.03 8.59; Cu -6.32 2.16 -6.30; Cu 6.32 -2.21 -6.28; Cu 2.56 2.86 -8.36; Cu 3.80 0.68 -8.35; Cu -1.25 -3.70 -8.33; Cu -2.52 2.89 -8.37; Cu -3.77 0.69 -8.37; Cu 1.27 -3.70 -8.37; Ru -2.31 2.47 8.60; Ru 3.40 -1.52 8.59; Ru 1.51 -3.40 8.60; Ru -3.53 -1.88 8.58; Ru -4.16 0.65 8.60; Cu 5.06 -1.50 -8.33; Cu -1.26 -0.74 -10.39; Cu 0.04 1.41 -10.43; Cu 1.26 -0.79 -10.43; Ru 5.88 -2.28 8.58; Cu 0.01 -2.97 -10.40; Cu 2.55 1.37 -10.43; Cu -2.50 1.42 -10.45; Cu -0.02 -0.04 10.84; Ru -6.74 1.34 8.59; Cu -2.51 -2.98 -10.34; Cu 1.34 3.57 -10.39; Cu -1.22 3.58 -10.40; Cu 3.78 -0.83 -10.39; Cu -3.79 -0.81 -10.40; Cu -1.16 2.08 10.86; Cu 1.37 2.12 10.84; Cu 2.55 -0.17 10.84; Cu 1.28 -2.22 10.86; Cu 2.53 -2.99 -10.45; Cu -2.63 -0.10 10.88; Cu -1.31 -2.17 10.98; Cu -3.76 2.10 10.82; Cu -5.02 1.38 -10.45; Cu 3.90 -2.40 10.88; Cu -5.07 -0.14 10.86; Cu 5.03 -0.22 10.98; Cu -6.22 2.22 10.88; Cu 6.49 -2.27 10.98"}, "run_times": ["relaxations with the learned potential PET-MAD, which propose the guest's sites, 3 runs (108 to 139 atoms): 122 to 371 s each on 16 vCPUs (AMD EPYC).", "r²SCAN relaxation, 14 runs (108 to 139 atoms): 95 to 798 s each on 8 vCPUs (AMD EPYC, AMD EPYC 9755, Intel Xeon).", "r²SCAN single point, with a search for lower electronic states, in the DFT code, 10 runs (108 to 139 atoms): 354 to 2,096 s each on 16 vCPUs (AMD EPYC, AMD EPYC 9755, Intel Xeon).", "PBEsol stresses of the perfect crystal, for its lattice, in the DFT code (1 atoms): 4 s on 16 vCPUs (AMD EPYC).", "PBEsol single point, with a search for lower electronic states, in the DFT code, 2 runs (108 atoms): 319 to 653 s each on 8 vCPUs (AMD EPYC).", "RPBE stresses of the perfect crystal, for its lattice, in the DFT code (1 atoms): 5 s on 16 vCPUs (AMD EPYC).", "RPBE single point, with a search for lower electronic states, in the DFT code, 2 runs (108 atoms): 466 to 595 s each on 8 vCPUs (AMD EPYC, Intel Xeon).", "PBEsol single point, with a search for lower electronic states, in the DFT code, 4 runs (139 to 140 atoms): 26 to 37 s each on one H100.", "RPBE single point, with a search for lower electronic states, in the DFT code, 3 runs (139 to 140 atoms): 28 to 37 s each on one H100.", "RPBE single point, with a search for lower electronic states, in the DFT code, 2 runs (139 atoms): 28 to 43 s each on one H200.", "r²SCAN relaxation, 5 runs (139 to 140 atoms): 14 to 17 s each on one H100.", "r²SCAN single point, with a search for lower electronic states, in the DFT code, 3 runs (139 to 140 atoms): 81 to 90 s each on one H100.", "PBEsol single point, with a search for lower electronic states, in the DFT code (139 atoms): 40 s on one H200."]}